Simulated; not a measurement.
{"formula": "Pb4SnPoS4", "space_group": "R3m", "property": "spin–orbit splittings at the band edges", "method": {"name": "r²SCAN with spin–orbit coupling", "program": "dft", "known_error": "In our tests on 11 semiconductors with no atom heavier than tellurium, r²SCAN's split-off energies were typically 5% under the measured ones (in Carrier and Wei, arXiv:cond-mat/0403409), while its gaps are usually too narrow, and its spin splittings have had only one test against measurement (Sakano et al., arXiv:1205.3005)."}, "notes": ["The bands, and so the gap, were made self-consistent with spin–orbit coupling, with no atom moved.", "The remaining notes are on the crystal's structure and ground state.", "Nearly all the compounds of Po from which the hull is built are copies of like elements' compounds, so a missing competing phase is likelier than usual.", "Without spin–orbit coupling, the gap in r²SCAN+rVV10 of a compound of Pb, Bi or Po can be far wider than the real one, as it is in PbTe and Bi₂Te₃.", "With spin–orbit coupling a gap in r²SCAN+rVV10 is usually too narrow, so it needn't be nearer the real one than the gap without."], "values": {"r²SCAN_gap_without_the_coupling_eV": 0.41, "r²SCAN_gap_with_the_coupling_eV": 0.0}, "structure": {"cell": {"a": 4.279, "c": 52.235}, "sites": [["Pb", "3a", 0, 0, 0], ["Pb", "3a", 0, 0, 0.1921], ["Pb", "3a", 0, 0, 0.3972], ["Pb", "3a", 0, 0, 0.7947], ["Sn", "3a", 0, 0, 0.5871], ["Po", "3a", 0, 0, 0.2921], ["S", "3a", 0, 0, 0.0956], ["S", "3a", 0, 0, 0.4932], ["S", "3a", 0, 0, 0.698], ["S", "3a", 0, 0, 0.8907]], "relaxed_in": "r²SCAN+rVV10", "starting_structure": "a guess, made by putting other elements into another crystal's structure, with its cell estimated from like compounds, by learned potentials and a fit to DFT's volumes"}, "ground_state": {"method": "r²SCAN+rVV10", "program": "dft", "energy_above_hull_meV_per_atom": 37, "magnetic_order": "none"}, "notes_on_the_results": {"notes": ["With the coupling any gap is under 0.05 eV in this functional, so there are no band edges to tell of."]}, "run_times": {"this_property": ["r²SCAN single point, 2 runs (10 atoms): 22 s (49 k-points) and 41 s (169 k-points) on 4 vCPUs (Intel Xeon).", "r²SCAN single point with band energies, 2 runs (10 atoms, 100 k-points): 53 s (bands at 36 k-points) and 89 s (bands at 56 k-points) on 4 vCPUs (Intel Xeon).", "r²SCAN+SOC single point with band energies (10 atoms, 64 k-points, with a search for the band edges over many further k-points): 2.3 min on 16 vCPUs (AMD EPYC).", "Together these used 50 vCPU-minutes."]}}